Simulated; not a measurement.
{"formula": "CuInZrTe2S", "space_group": "Cmcm", "property": "spin–orbit splittings at the band edges", "method": {"name": "r²SCAN with spin–orbit coupling", "program": "dft", "known_error": "In our tests on 11 semiconductors with no atom heavier than tellurium, r²SCAN's split-off energies were typically 5% under the measured ones (in Carrier and Wei, arXiv:cond-mat/0403409), while its gaps are usually too narrow, and its spin splittings have had only one test against measurement (Sakano et al., arXiv:1205.3005)."}, "notes": ["The bands, and so the gap, were made self-consistent with spin–orbit coupling, with no atom moved.", "The remaining notes are on the crystal's structure and ground state.", "r²SCAN puts Cu's and Ag's filled d levels too high, so such a compound's gap is typically 0.6 to 1.1 eV too narrow, and can close."], "structure": {"cell": {"a": 3.958, "b": 15.061, "c": 10.078}, "sites": [["Cu", "4c", 0, 0.4739, 0.25], ["In", "4c", 0, 0.7184, 0.25], ["Zr", "4a", 0, 0, 0], ["Te", "8f", 0, 0.3625, 0.054], ["S", "4c", 0, 0.0551, 0.25]], "relaxed_in": "r²SCAN", "starting_structure": "a calculated one from the Open Quantum Materials Database"}, "values": {"r²SCAN_gap_without_the_coupling_eV": 0.07, "r²SCAN_gap_with_the_coupling_eV": 0.0}, "ground_state": {"method": "r²SCAN", "program": "dft", "energy_above_hull_meV_per_atom": 96, "magnetic_order": "none"}, "notes_on_the_results": {"notes": ["With the coupling any gap is under 0.05 eV in this functional, so there are no band edges to tell of.", "HSE06 with the coupling keeps a gap, of 0.21 eV."]}, "run_times": {"this_property": ["r²SCAN+SOC single point with band energies (12 atoms, 120 k-points, with a search for the band edges over many further k-points): 27 s on 16 vCPUs (AMD EPYC)."]}}